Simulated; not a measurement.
{"fragment": "RuCl2(CO)3", "formula": "RuC3O3Cl2", "covered_by": "H*, 10 in the cell, or 10.3 a nm²", "face": "CsCl-type RuSi(110)", "about": "Part of a network of reactions for the thermal atomic layer deposition of RuSi on itself. The slab was cut from the crystal at rev-vdW-DF2's lattice (a = 2.931 Å), and is 6.3 Å thick, with its lowest 50% of atoms held and Ru and Si outermost. In rev-vdW-DF2 it had the lowest surface energy of 8 endings of 5 low-index faces that aren't polar, each in its smallest cell, at chemical potentials midway between those of the film's equilibria with its two neighbouring solids. In rev-vdW-DF2's tests of this slab with Cl, CO and an adatom, a finer k-mesh than the energies' moved an energy of adsorption by up to 0.03 eV (1.5%), a wider cell (where the site was the same) by 0.02 eV (1.1%), and more held layers by 0.04 eV (2.2%), where the percentages are of those energies' mean size. The film is taken to be this form of the crystal, though it may grow in another, or be amorphous.", "method": "Plane-wave PAW DFT in our DFT code. rev-vdW-DF2 made the structures and vibrations, from starts that learned potentials proposed, and r²SCAN+rVV10, optB88-vdW and RPBE are single points on those structures. optB88-vdW is close kin to rev-vdW-DF2, so their agreement shows little. RPBE has no dispersion, so it binds large fragments too weakly, to the slab and to each other. A star marks what is adsorbed. Energies are electronic, with no zero-point energy unless they say so. PET-MAD ran with D3 dispersion. The slab is Ru32Si32, with its lowest 32 atoms held, in a cell of 0.97 nm² by 25 Å, with a dipole correction. Its k-mesh is 2×2 shifted for structures and 3×3 for energies, which are extrapolated from a Gaussian smearing of 0.2 eV. Each energy had a search for lower electronic states. rev-vdW-DF2's also tested for a magnet, and the other methods have spin only where it found one. In a bond or a structure the slab's atoms are marked (s) and the layer's (l), and z is from the slab's highest atom under the layer alone. Atoms count as bonded within 1.22 times the sum of their covalent radii plus 0.1 Å, and hollows of different stacking aren't told apart. Wavenumbers are with the slab held still, so by the reduced mass the stretch of a bond to one of its atoms is too low, by up to about half where that atom is much the lighter. The layer is held still too, so the stretch of a heavy atom's bond to one of its light atoms can be several times too low. The layer's copies are spectators, and whatever the equation names is added to them. Every structure has that same count, which stay whole on the slab but are arranged anew, and its energy is taken against the layer alone, as its own search arranged it, which needn't be the lowest way. What is added can squeeze the spectators into the rest of a small cell, which can cost more than on a wide face at this coverage. Only a metal atom that is added, bare or in a complex, may bond to spectators, and not if one of its ligands is their like. Any other bond to one counts as another species, and so as another step. Whether such a layer would form, or last at a process's temperature, isn't tested here.", "the_layer_alone_in_rev-vdW-DF2": {"copies_by_their_bonds": {"H to 1 Ru": 10}}, "known_errors": ["Against 9 binding energies of H, O and small molecules on Ru, Rh and Ir, derived from measurements, the mean absolute error was 0.33 eV (29% of the mean size) in rev-vdW-DF2, 0.49 (43%) in r²SCAN+rVV10, 0.33 (29%) in optB88-vdW and 0.29 (25%) in RPBE. In rev-vdW-DF2, all of them were too strong. RPBE's error is mostly that of NH₃ and two alkanes, which it binds too weakly or not at all. In rev-vdW-DF2, 7 differences between them of over 0.2 eV (0.61 on average) were 25% off, and 100% had the right sign. So rev-vdW-DF2 missed our pass mark (0.2 eV and 25%, with differences under 50% off and 85% right in sign). Trends between faces are barely tested. No measured case had a halogen, a precursor or a large ligand, or was on Mo or a compound.", "In all 26 whole reactions that were checked against tabulated enthalpies (of metal halides, carbonyls and RuO₄), all four methods put the way from the gaseous precursor to the film too far uphill, by a mean 1.6 to 1.9 eV a molecule (47% to 57% of the mean size). Their spread doesn't show this error, and how it's shared among the steps is unknown.", "That check is of clean faces. Among spectators only two values were checked, water's binding among O on Ru and CO's barrier to burning among O on Rh (with 0.44 of a layer, against the measured 0.5), and the mean absolute error was 0.18 eV (20% of the mean size) in rev-vdW-DF2, 0.33 (37%) in r²SCAN+rVV10, 0.18 (21%) in optB88-vdW and 0.27 (30%) in RPBE. These are too few for a pass.", "A lower arrangement may exist. A fragment that is no step's reactant has seldom had such a start.", "Of 161 random states and tops on covered faces, a search twice as long from another seed found one lower by over 0.1 eV for 29 (18%), by 1.12 eV at most, and only a higher one for 25. It found one for 1 of the 2 that had none.", "In 14 random cases with no spin in the narrower cells, VASP's r²SCAN+rVV10 gave the saddles' heights over their two ends within 0.008 eV of this program's on average (1.0% of their mean size), and 0.04 eV at worst."], "search": "The learned potential PET-MAD relaxed 56 starts, and then 32 changes to the lowest. The starts brought the free molecule down onto the layer or into a hole in it, or took its poses from the clean face, so a lower form may lie behind a barrier. Some were set aside, as two spectators came within bonding distance (22 starts). Another learned potential relaxed the lowest again. DFT relaxed 5 of the proposed structures.", "reaction": "RuCl2(CO)3(g) → RuCl2(CO)3*", "its_energy_eV": {"covered": {"rev-vdW-DF2": -2.21, "r²SCAN+rVV10": -2.65, "optB88-vdW": -1.91, "RPBE": -0.13, "range": "2.52 eV, 146% of their mean size (0.74 eV without RPBE)", "signs": "agree"}, "clean": {"rev-vdW-DF2": -3.15, "r²SCAN+rVV10": -3.37, "optB88-vdW": -3.1, "RPBE": -1.18}}, "rise_from_the_clean_face_eV": {"rev-vdW-DF2": 0.94, "r²SCAN+rVV10": 0.72, "optB88-vdW": 1.18, "RPBE": 1.05, "range": "0.46 eV, 47% of their mean size (0.46 eV without RPBE)", "signs": "agree"}, "entrance": "PET-MAD pressed the molecule through the layer onto the slab and lifted it off in several ways, and DFT relaxed only the highest point of the lowest one or two, with the height of its centre held and springs that keep its bonds from stretching far, which can raise it. A point whose layer then moved by over 0.8 Å is passed over, so the easiest way in may be lower. It lay 3.8 Å from the slab, and at 0.06 eV against the free molecule in rev-vdW-DF2. So no clear barrier over the gas was seen, but the potential may hide one further in. The layer moved by up to 0.7 Å in that relaxation, so a point further in may lie higher.", "in_rev-vdW-DF2": {"bonded": "Ru to 2 Ru and 1 Si; C to 1 Ru (×2); Cl to 1 Ru (×2)", "bonded_on_the_clean_face": "Ru to 2 Ru and 1 Si; C to 1 Ru (×2); Cl to 1 Ru (×2)", "bonds_to_the_slab_Å": {"Ru1–Si(s)": [2.46], "Ru1–Ru(s)": [2.88, 2.88], "C2–Ru(s)": [2.15], "C6–Ru(s)": [2.15], "Cl8–Ru(s)": [2.56], "Cl9–Ru(s)": [2.56]}, "own_bonds_Å": {"Ru1–C2": 2.0, "C2–O3": 1.18, "Ru1–C4": 1.95, "C4–O5": 1.15, "Ru1–C6": 2.0, "C6–O7": 1.18, "Ru1–Cl8": 2.5, "Ru1–Cl9": 2.5}, "bader_charge_e": -1.06, "bader_charges_e": {"Ru1": 0.63, "C2": 0.76, "O3": -1.11, "C4": 1.01, "O5": -1.08, "C6": 0.76, "O7": -1.11, "Cl8": -0.46, "Cl9": -0.46}, "work_function_eV": {"the_layer_alone": 5.34, "with_it": 5.36}, "wavenumbers_cm-1": "52 55 69 79 84 109 122 130 152 181 189 208 221 242 255 367 372 405 419 432 455 488 519 578 1757 1778 2044", "to_the_nearest_spectators_Å": ["O3–H(l) 2.67", "Cl9–H(l) 2.68", "O7–H(l) 2.68"], "structure_Å": "Ru1 0.00 0.00 2.10; C2 -0.39 1.96 2.04; O3 -0.65 2.86 2.76; C4 -0.12 0.08 4.04; O5 -0.21 0.14 5.18; C6 -1.98 -0.29 2.04; O7 -2.91 -0.36 2.76; Cl8 2.48 0.32 2.18; Cl9 0.53 -2.44 2.18; Si(s) 0.81 -0.57 -0.16; Ru(s) -0.14 1.86 -0.09; Ru(s) -1.81 -0.50 -0.09; Ru(s) 3.40 -0.56 -0.04; Ru(s) 1.67 -3.01 -0.04; H(l) -2.67 3.75 1.25; H(l) 2.57 -3.81 1.09; H(l) -4.41 1.28 1.25"}, "run_times": ["a search for a fragment's layers with the learned potential PET-MAD (87 atoms): 1,477 s on 16 vCPUs (AMD EPYC).", "anneals by molecular dynamics, and relaxations with a learned potential, and not DFT (74 atoms): 25 s on one shared H100.", "relaxations with a learned potential, and not DFT, 2 runs (74 to 83 atoms): 1 to 2 s each on one shared H100.", "rev-vdW-DF2 relaxation of a slab in our DFT code, 9 runs (74 to 83 atoms): 36 to 236 s each on 16 vCPUs (AMD EPYC, Intel Xeon).", "rev-vdW-DF2 single point on a slab in our DFT code, with a search for lower electronic states, 7 runs (74 to 83 atoms): 22 to 646 s each on 16 vCPUs (AMD EPYC, Intel Xeon).", "a search for a fragment's poses with the learned potential PET-MAD (73 atoms): 981 s on 16 vCPUs (AMD EPYC).", "a search for a fragment's poses among spectators with the learned potential PET-MAD (83 atoms): 593 s on 16 vCPUs (AMD EPYC).", "r²SCAN+rVV10 single point on a slab in our DFT code, with a search for lower electronic states, 4 runs (74 to 83 atoms): 115 to 545 s each on 16 vCPUs (AMD EPYC, Intel Xeon).", "optB88-vdW single point on a slab in our DFT code, with a search for lower electronic states, 4 runs (74 to 83 atoms): 35 to 147 s each on 16 vCPUs (AMD EPYC).", "RPBE single point on a slab in our DFT code, with a search for lower electronic states, 4 runs (74 to 83 atoms): 38 to 107 s each on 16 vCPUs (AMD EPYC, Intel Xeon).", "rev-vdW-DF2 force constants of an adsorbate by finite differences in our DFT code, 2 runs (83 atoms): 249 to 324 s each on 16 vCPUs (AMD EPYC).", "rev-vdW-DF2 relaxation with a molecule's height held in our DFT code, with the learned potential PET-MAD choosing the steps, 2 runs (83 atoms): 124 to 293 s each on 16 vCPUs (AMD EPYC, Intel Xeon)."]}